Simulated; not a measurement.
{"formula": "HoAgSn", "space_group": "P6_3mc", "property": "plasma frequency and Fermi velocity", "method": {"name": "r²SCAN", "program": "Our DFT code and BoltzTraP2 26.3.1", "known_error": "In our tests on 28 metals, its plasma frequencies missed the measured ones by 13% in the median and were mostly too high, most of all in the magnets Fe and FeSn, at 1.7 and 2.6 times the measured."}, "notes": ["BoltzTraP2 interpolated the bands from 308 irreducible k-points. The sums over the Fermi surface are at 300 K, without spin–orbit coupling. The plasma frequency is Drude's, unscreened. All electrons are taken to have one mean free path λ, which isn't calculated. Correlations that make electrons heavier are left out.", "The remaining notes are on the crystal's structure and ground state.", "Ho is calculated as trivalent, with its 4f electrons held in the core, so their moment and levels are left out. Its PAW file is pslibrary's, regenerated with an added f projector that was set by agreement with VASP.", "The ground state's values with spin–orbit coupling are our DFT code's without it, plus the changes that VASP finds in r²SCAN, since our DFT code can't add it with our PAW files that hold 4f electrons in the core."], "caution": "The crystal's structure or ground state is in some doubt; see the notes after the results.", "structure": {"cell": {"a": 4.684, "c": 7.384}, "sites": [["Ho", "2a", 0, 0, 0], ["Ag", "2b", "1/3", "2/3", 0.1812], ["Sn", "2b", "1/3", "2/3", 0.7793]], "relaxed_in": "r²SCAN", "starting_structure": "a calculated one from the Materials Project"}, "values": {"plasma_frequency_eV": 1.96, "rms_fermi_velocity_1e5_m_per_s": 5.37, "resistivity_times_mean_free_path_1e-16_ohm_m2": 74.9, "lowest_plasma_frequency_eV": 1.35, "highest_plasma_frequency_eV": 2.21, "resistivity_times_mean_free_path_along_best_axis_1e-16_ohm_m2": 61.4, "resistivity_times_mean_free_path_along_worst_axis_1e-16_ohm_m2": 133}, "ground_state": {"method": "r²SCAN", "program": "our DFT code", "energy_above_hull_meV_per_atom": 0, "magnetic_order_without_4f_moments": "none"}, "notes_on_the_results": {"notes": ["The plasma frequency is 2.21 eV in the ab plane and 1.35 along c, with a root mean square of 1.96. On their own k-mesh, these sums have 0.12 states per eV and atom at the Fermi level.", "The resistivity times λ is 61.4 × 10⁻¹⁶ Ω m² in the ab plane and 133 along c, with a harmonic mean of 74.9.", "The remaining notes are on the crystal's structure and ground state.", "Learned potentials relaxed some other structures of this formula and put them higher, and DFT didn't calculate them, so one may still be lower."]}, "run_times": {"this_property": ["Our DFT code, r²SCAN single point with band energies, 2 runs (6 atoms, 486 k-points): 19 s (bands at 56 k-points) and 24 s (bands at 120 k-points) on 4 vCPUs (AMD EPYC).", "Our DFT code, r²SCAN single point with band energies, 3 runs (6 atoms, 486 k-points): from 11 s (bands at 308 k-points) to 13 s (bands at 320 k-points) on 16 vCPUs (AMD EPYC), summing to 36 s.", "BoltzTraP2, band interpolation and Boltzmann transport, 3 runs (6 atoms, 4 bands): from 4 s (56 irreducible k-points) to 6 s (308 irreducible k-points) on 4 vCPUs (AMD EPYC), summing to 14 s.", "Together these used 13 vCPU-minutes."]}}